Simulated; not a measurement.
{"formula": "TiTa6W2", "space_group": "C2/m", "property": "Bader charges", "method": {"name": "r²SCAN, with Bader's analysis of the density", "program": "our DFT code", "known_error": "In our tests on over 100 crystals, our DFT code's and VASP's mean charges of an element differed by 0.01 e in the median, and by about 0.3 e at most, in perchlorates, where our DFT code's match a calculation with all the electrons."}, "notes": ["Sites are numbered by element in the order of the structure's list, and are given only where an element's atoms differ by 0.05 e or more.", "A Bader charge is not an oxidation state: in a salt it's usually smaller, and in an alloy it also counts how the atoms share the space.", "Our own script averages the atoms' charges, and gives any maximum of the density on a bond between two like atoms of a non-metal or metalloid to those atoms.", "Electrons between the atoms, as in an electride, count as an atom's unless the density has a maximum there.", "The values leave out spin–orbit coupling."], "structure": {"cell": {"a": 10.305, "b": 3.253, "c": 9.86, "beta": 108.57}, "sites": [["Ti", "2a", 0, 0, 0], ["Ta", "4i", 0.0069, 0, 0.3291], ["Ta", "4i", 0.3252, 0, 0.1142], ["Ta", "4i", 0.3311, 0, 0.437], ["W", "4i", 0.3332, 0, 0.7782]], "relaxed_in": "r²SCAN", "starting_structure": "a calculated one from the Alexandria database"}, "values": {"mean_charges_e": {"Ti": 1.17, "Ta": 0.15, "W": -1.04}, "charges_of_unlike_sites_e": {"Ta1": 0.15, "Ta2": 0.07, "Ta3": 0.24}, "mean_basin_volumes_Å3": {"Ti": 10.9, "Ta": 17.4, "W": 20.8}}, "ground_state": {"method": "r²SCAN", "program": "our DFT code", "energy_above_hull_meV_per_atom": 30, "magnetic_order": "none"}, "run_times": {"this_property": ["Our DFT code, r²SCAN single point with Bader charges (9 atoms, 576 k-points): 26 s on 16 vCPUs (AMD EPYC)."]}}